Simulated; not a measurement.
{"formula": "Pb2HfS4", "space_group": "Pbam", "property": "relaxed structure and formation energy", "method": {"name": "r²SCAN+rVV10", "program": "dft"}, "notes": ["A learned potential took the relaxation's first steps, and DFT finished it. No distortion of lower symmetry was looked for, except any that an order of spins or orbitals brings, so the crystal may be unstable against one.", "The values with spin–orbit coupling rest on a further run, with no atom moved. All the others leave it out. In our tests on four compounds of Pb, formation energies lay 0.12 eV per atom below measured enthalpies on average without the coupling, and 0.03 below with it.", "The hull is built from a list of measured and predicted phases of these elements, in the same method. Most of those were relaxed by a learned potential and then loosely by DFT, which in a few left the potential's cell as it was.", "In our tests the cohesive energies of 22 transition metals missed by 0.4 eV per atom on average, and a compound carries its elements' errors in proportion.", "Without spin–orbit coupling, which lowers free atoms of Tl, Pb, Bi and Po, the cohesive energy is too high.", "A label such as S1 counts that element's sites, in the structure's order.", "The formation energy is relative to fcc Pb, hcp Hf and orthorhombic S₈.", "Our list of phases has no other structure of this formula, so none was compared.", "Without spin–orbit coupling, the gap in r²SCAN+rVV10 of a compound of Pb, Bi or Po can be far wider than the real one, as it is in PbTe and Bi₂Te₃.", "With spin–orbit coupling a gap in r²SCAN+rVV10 is usually too narrow, so it needn't be nearer the real one than the gap without."], "structure": {"cell": {"a": 7.374, "b": 12.076, "c": 3.846}, "sites": [["Pb", "4g", 0.1096, 0.3278, 0], ["Hf", "2b", 0, 0, 0.5], ["S", "4g", 0.2205, 0.0487, 0], ["S", "4h", 0.1174, 0.8028, 0.5]], "relaxed_in": "r²SCAN+rVV10", "before_relaxation": {"source": "a calculated one from the Alexandria database", "space_group": "Pbam", "cell": {"a": 7.338, "b": 12.673, "c": 3.861}, "sites": [["Pb", "4g", 0.1203, 0.3335, 0], ["Hf", "2b", 0, 0, 0.5], ["S", "4g", 0.2245, 0.0425, 0], ["S", "4h", 0.1079, 0.8082, 0.5]]}}, "values": {"formation_energy_eV_per_atom": -1.142, "energy_above_hull_meV_per_atom": 28, "cohesive_energy_eV_per_atom": 4.74, "band_gap_eV": 1.42, "gap_is_direct": false, "least_direct_gap_eV": 1.49, "density_g_per_cm3": 6.99, "volume_Å3_per_atom": 24.46, "magnetic_order": "none", "formation_energy_with_spin_orbit_eV_per_atom": -1.07, "band_gap_with_spin_orbit_eV": 1.2, "least_direct_gap_with_spin_orbit_eV": 1.2, "dimensions_of_bonding": 3, "is_polar": false, "nearest_neighbours_Å": {"Hf–S": 2.53, "Pb–S": 2.8}, "neighbours": {"Pb": "6 S at 2.80 to 3.23 Å [1 more S at 3.47 Å]", "Hf": "6 S (2 at 2.53 and 4 at 2.59 Å) [HfS₆ octahedron, angles 84 to 96°]", "S1": "2 Hf at 2.59 Å (96° apart) and 2 Pb at 2.95 and 3.23 Å", "S2": "1 Hf at 2.53 Å and 4 Pb (2 at 2.80 and 2 at 3.00 Å)"}, "shortest_distances_of_other_pairs_Å": {"Pb–Pb": 3.85, "Hf–Hf": 3.85}, "lowest_mixture_of_other_formulas": [{"formula": "PbHfS3", "space_group": "Pnma", "share_of_atoms": 0.714, "formation_energy_eV_per_atom": -1.369, "structure_is_from": "the Materials Project"}, {"formula": "PbS", "space_group": "Fm-3m", "share_of_atoms": 0.286, "formation_energy_eV_per_atom": -0.671, "structure_is_from": "the Materials Project"}], "energy_above_that_mixture_meV_per_atom": 28}, "notes_on_the_results": {"notes": ["Through its 6 S, Pb shares edges with 5 Pb and 2 Hf, and corners with 4 Pb (Pb–S–Pb 154°) and 4 Hf. Through its 6 S, Hf shares edges with 4 Pb and 2 Hf, and corners with 8 Pb.", "No moments survive from a start with parallel spins.", "The band gap is indirect, from the zone-boundary point k = (0, 0, 0.5) to a point near k = (0.29, 0, 0.5). At their nearest, the two edges' k-points lie 0.25 Å⁻¹ apart. The least direct gap lies at the zone-boundary point k = (0, 0, 0.5). Here k is in the reciprocal axes of the conventional cell."], "on_the_method": {"known_error": "On compounds with a large volume per atom in our tests, it missed measured formation enthalpies by 0.06 eV per atom and volumes by 1.7% on average. Its competing phases and elements may have used any of our builds. Put on one zero, their energies agreed within 0.13 meV per atom in nine of ten, but about one magnetic run in fifty ended in another state."}}, "run_times": {"relaxation_and_ground_state": ["The learned potential PET-MAD, first guess at the structure, which DFT may not use (14 atoms): 10 s on 4 vCPUs (AMD EPYC).", "r²SCAN+rVV10 single point, 2 runs (14 atoms): 7 s (16 k-points) and 20 s (24 k-points, spin-polarised) on 4 vCPUs (Intel Xeon).", "r²SCAN+rVV10 relaxation (14 atoms, 24 k-points, 8 steps): 33 s on 4 vCPUs (Intel Xeon).", "r²SCAN+rVV10 relaxation (14 atoms, 112 k-points, 4 steps): 17 s on 16 vCPUs (Intel Xeon).", "r²SCAN+rVV10 single point with band energies, 2 runs (14 atoms, 24 k-points): 8 s (bands at 29 k-points) and 17 s (bands at 72 k-points) on 16 vCPUs (Intel Xeon).", "r²SCAN+rVV10 single point with band energies, 2 runs (14 atoms, 24 k-points, bands at 6 k-points): 12 to 14 s each on 4 vCPUs (Intel Xeon).", "r²SCAN+rVV10+SOC single point with band energies, 2 runs (14 atoms, 16 k-points): 7 s (bands at 12 k-points) and 11 s (with a search for the band edges over many further k-points) on 16 vCPUs.", "Together these used 22 vCPU-minutes."]}}